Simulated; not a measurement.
{"formula": "YMg4Co", "space_group": "Pmma", "property": "relaxed structure and formation energy", "method": {"name": "r²SCAN", "program": "dft", "known_error": "On magnetic metals in our tests, it missed measured formation enthalpies by 0.08 eV per atom and volumes by 2% on average. Its competing phases and elements may have used any of our builds. Put on one zero, their energies agreed within 0.13 meV per atom in nine of ten, but about one magnetic run in fifty ended in another state."}, "notes": ["A learned potential took the relaxation's first steps, and DFT finished it. No distortion of lower symmetry was looked for, except any that an order of spins or orbitals brings, so the crystal may be unstable against one.", "The hull is built from a list of measured and predicted phases of these elements, in the same method. Most of those were relaxed by a learned potential and then loosely by DFT, which in a few left the potential's cell as it was.", "In our tests the cohesive energies of 22 transition metals missed by 0.4 eV per atom on average, and a compound carries its elements' errors in proportion.", "The states at the Fermi level are averaged over about 0.1 eV.", "A label such as Mg1 counts that element's sites, in the structure's order.", "The formation energy is relative to hcp Y (ferromagnetic in r²SCAN, unlike the real metal; the moments lower that metal by about 40 meV per Y atom), hcp Mg and ferromagnetic fcc Co (lower in r²SCAN than its usual form).", "Our list of phases has no other structure of this formula, so none was compared.", "r²SCAN puts the magnetic metals Cr, Fe and Co too low in energy beside many of their compounds, so one that has been made can seem unstable, most of all where that element is among its competing phases. In our tests, the formation energies of CoSb, Co₂P, Zr₂Co, HfCo₂, FeGe, FeSi and Cr₃Si lay about 0.1 to 0.2 eV per atom above measured ones, but those of Pt's alloys with Cr or Fe (CrPt₃, FePt, FePt₃ and Fe₃Pt) lay about as far below.", "r²SCAN can give a metal moments that are too large, or that the real one lacks, and can choose the wrong order."], "structure": {"cell": {"a": 8.693, "b": 4.063, "c": 7.363}, "sites": [["Y", "2e", 0.25, 0, 0.4101], ["Mg", "2a", 0, 0, 0], ["Mg", "2f", 0.25, 0.5, 0.0458], ["Mg", "4j", 0.0624, 0.5, 0.6947], ["Co", "2e", 0.25, 0, 0.7874]], "relaxed_in": "r²SCAN", "before_relaxation": {"source": "a guess, made by putting other elements into a known structure and scaling its cell", "space_group": "Pmma", "cell": {"a": 8.645, "b": 4.131, "c": 7.265}, "sites": [["Y", "2e", 0.25, 0, 0.409], ["Mg", "2a", 0, 0, 0], ["Mg", "2f", 0.25, 0.5, 0.0453], ["Mg", "4j", 0.0626, 0.5, 0.6952], ["Co", "2e", 0.25, 0, 0.7873]]}}, "values": {"formation_energy_eV_per_atom": 0.013, "energy_above_hull_meV_per_atom": 89, "cohesive_energy_eV_per_atom": 2.6, "band_gap_eV": 0.0, "states_at_fermi_level_per_eV_per_atom": 0.41, "unenhanced_sommerfeld_coefficient_mJ_per_K2_per_mol_of_atoms": 0.97, "density_g_per_cm3": 3.13, "volume_Å3_per_atom": 21.67, "magnetic_order": "ferromagnetic", "kind_of_order_is_decided_in_this_method": true, "net_moment_μB_per_formula_unit": 0.9, "dimensions_of_bonding": 3, "is_polar": false, "nearest_neighbours_Å": {"Mg–Co": 2.68, "Y–Co": 2.78}, "neighbours": {"Y": "1 Co at 2.78 Å and 10 Mg (4 at 3.34, 2 at 3.36 and 4 at 3.48 Å)", "Mg1": "2 Co at 2.68 Å (180° apart) and 8 Mg (4 at 2.99 and 4 at 3.08 Å)", "Mg2": "2 Co at 2.78 Å, 8 Mg (4 at 2.99, 2 at 3.06 and 2 at 3.32 Å) and 2 Y at 3.36 Å [distorted cuboctahedron]", "Mg3": "2 Co at 2.69 Å (98° apart), 6 Mg at 3.06 to 3.32 Å and 4 Y (2 at 3.34 and 2 at 3.48 Å)", "Co": "8 Mg (2 at 2.68, 4 at 2.69 and 2 at 2.78 Å) and 1 Y at 2.78 Å"}, "lowest_mixture_of_other_formulas": [{"formula": "Y6Mg23Co", "space_group": "Fm-3m", "share_of_atoms": 0.556, "formation_energy_eV_per_atom": -0.085, "structure_is_by_analogy": true}, {"formula": "Mg", "share_of_atoms": 0.241}, {"formula": "Y3Co8", "space_group": "Im-3m", "share_of_atoms": 0.204, "formation_energy_eV_per_atom": -0.14, "structure_is_by_analogy": true}], "energy_above_that_mixture_meV_per_atom": 89}, "run_times": {"relaxation_and_ground_state": ["The learned potential PET-OMat, first guess at the structure, which DFT may not use (12 atoms): 8 s on 4 vCPUs (AMD EPYC).", "r²SCAN single point, 2 runs (12 atoms): 14 s (168 k-points, light settings) and 19 s (54 k-points, spin-polarised) on 4 vCPUs (AMD EPYC).", "r²SCAN single point, 20 runs (spin-polarised): from 9 s (12 atoms, 168 k-points, light settings) to 35 s (24 atoms, 180 k-points) on 16 vCPUs (AMD EPYC), summing to 5.6 min.", "r²SCAN relaxation, 3 runs (spin-polarised): from 31 s (12 atoms, 168 k-points, 6 steps) to 78 s (24 atoms, 180 k-points, 4 steps) on 16 vCPUs (AMD EPYC), summing to 2.4 min.", "r²SCAN single point with band energies (12 atoms, 360 k-points, bands at 186 k-points, spin-polarised): 30 s on 16 vCPUs (AMD EPYC).", "Together these used 2.3 vCPU-hours."]}}